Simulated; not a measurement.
{"formula": "Sc8Sn2Te", "space_group": "C2/m", "property": "magnetic ground state among collinear orders", "method": {"name": "r²SCAN", "program": "dft", "known_error": "On metals with no moment on V to Ni or in an f shell in our tests, it told rightly whether a magnet has a net moment or is an antiferromagnet in 4 of 7, gave moments to 7 of 18 that have no magnetic order, and made weak magnets' moments several times too large. Its competing phases and elements may have used any of our builds. Put on one zero, their energies agreed within 0.13 meV per atom in nine of ten, but about one magnetic run in fifty ended in another state."}, "notes": ["The moments are spins alone, and a site's is that within a sphere whose radius is about 0.4 of its atom's shortest bond.", "A label such as Sc1 counts that element's sites, in the structure's order.", "The values with spin–orbit coupling rest on a further run, with no atom moved and the spins started along c. All the others leave it out."], "caution": "Some of these results are doubtful; see the notes after them.", "structure": {"cell": {"a": 17.298, "b": 4.818, "c": 6.254, "beta": 91.24}, "sites": [["Sc", "4i", 0.0922, 0, 0.4406], ["Sc", "4i", 0.1628, 0, 0.916], ["Sc", "4i", 0.2808, 0, 0.3505], ["Sc", "4i", 0.4654, 0, 0.261], ["Sn", "4i", 0.332, 0, 0.8098], ["Te", "2a", 0, 0, 0]], "relaxed_in": "r²SCAN", "starting_structure": "a calculated one from the Alexandria database"}, "values": {"magnetic_order": "antiferromagnetic", "kind_of_order_is_decided_in_this_method": false, "net_moment_μB_per_formula_unit": 0.0, "site_moments_μB": {"Sc1": [0.12, -0.12], "Sc2": [0.15, -0.15], "Sc3": [0.19, -0.19], "Sc4": [0.14, -0.14]}, "with_spin_orbit": {"sizes_of_spin_moments_μB": {"Sc": 0.15}}, "without_it_on_the_same_k_points": {"sizes_of_spin_moments_μB": {"Sc": 0.15}}, "list_of_orders": [{"order": "the ground state's order (spins opposed in none of the Sc3–Sc3 pairs at 3.24 Å, none of the Sc2–Sc3 pairs at 3.36 Å, none of the Sc3–Sc3 pairs at 5.10 Å and all of the Sc2–Sc2 pairs at 5.75 Å)", "energy_meV_per_magnetic_atom": -1.9}, {"order": "spins opposed in all of the Sc3–Sc3 pairs at 3.24 Å, none of the Sc2–Sc3 pairs at 3.36 Å, none of the Sc3–Sc3 pairs at 5.10 Å and all of the Sc2–Sc2 pairs at 5.75 Å (0.2 μB on only half of the Sc)", "energy_meV_per_magnetic_atom": -0.4}, {"order": "parallel spins (0.2 μB on only half of the Sc)", "energy_meV_per_magnetic_atom": 0}]}, "ground_state": {"method": "r²SCAN", "program": "dft", "energy_above_hull_meV_per_atom": 111}, "notes_on_the_results": {"notes": ["By their coarse meshes of k-points, the list's energies can be several meV off.", "The magnetic order is undecided, since the lowest states are too close to rank with confidence. One of them has a net moment of 1.2 μB per formula unit, and the values are for another. Spins are parallel out to 3.10 Å, and opposed in all of the Sc4–Sc4 pairs at 3.20 Å and in none of the Sc1–Sc4 pairs at 3.22 Å. The pairs that Te bridges at over 140° are Sc–Te–Sc at 5.75 to 7.75 Å (180°), all opposed. DFT often gives a metal weak moments that the real one lacks, so this one's may not be real.", "This is the lowest state found from 13 collinear starts. The list's distances and energies, per Sc, are from rougher runs with fewer k-points, on the structure relaxed from parallel spins. With the full k-points, and relaxed only where that promised a gain, this state lies 1.9 meV per Sc below parallel spins. Relaxing this order promised next to no gain, so its structure is the one to which the parallel start relaxed. The list leaves out further states, from +0.4 up."]}}